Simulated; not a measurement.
{"formula": "BaAuSnTe3", "space_group": "P2_1/m", "property": "Mössbauer parameters", "of": {"nucleus": "197Au"}, "method": {"name": "r²SCAN+rVV10", "program": "dft", "known_error": "Those of linear gold(I) were 11 to 38% too small, and those of square-planar gold(III) up to 1.9 mm/s off, most of all where the measured one is near zero."}, "notes": ["Spin–orbit coupling is left out, which can move the gradients at and beside Au, Sn and Te. In our tests it moved some heavy elements' by next to nothing, and Bi's in Bi₂Se₃ by over half.", "Where the asymmetry is near 1, the signs and Vzz's axis say little."], "values": {"sites": {"Au": {"isomer_shift_mm_per_s": null, "quadrupole_splitting_mm_per_s": -2.47, "Vzz_1e21_V_per_m2": -20.8, "asymmetry": 0.88, "Vzz_axis": "along b"}}}, "structure": {"cell": {"a": 9.411, "b": 4.441, "c": 9.918, "beta": 105.3}, "sites": [["Ba", "2e", 0.1807, 0.25, 0.234], ["Au", "2e", 0.0866, 0.25, 0.541], ["Sn", "2e", 0.6608, 0.25, 0.1309], ["Te", "2e", 0.1147, 0.25, 0.8699], ["Te", "2e", 0.5529, 0.25, 0.8175], ["Te", "2e", 0.7495, 0.25, 0.4591]], "relaxed_in": "r²SCAN+rVV10", "starting_structure": "a calculated one from the Alexandria database"}, "ground_state": {"method": "r²SCAN+rVV10", "program": "dft", "energy_above_hull_meV_per_atom": 78, "magnetic_order": "none"}, "notes_on_the_results": {"notes": ["The parameters are for atoms at rest. Velocities are for the γ ray of 77.3 keV. The splitting has the sign of eQVzz, for the ground level's tabulated quadrupole moment Q of +547 mb (Stone, IAEA, INDC(NDS)-0833, 2021).", "At Au the isomer shift comes out as +0.70 mm/s.", "By Löwdin's projections in the DFT code, Au's d orbitals hold 9.70 electrons, and dxy + dx²−y² − (dxz + dyz)/2 − dz² is +0.08, with z along the axis of Vzz. These counts move charge from anions to cations, so they compare only between sites with like neighbours, and to about 0.03 electron. A positive imbalance makes Vzz more positive, but uneven p orbitals, which aren't counted, often outweigh it.", "The isomer shift is against a source in Pt, from the density at the nucleus by a straight line that is fitted to the measured shifts of 12 sites. It misses those by nearly a fifth of their range, so the shift isn't given as a value."]}, "run_times": {"this_property": ["r²SCAN+rVV10 single point with electric field gradients (12 atoms, 480 k-points): 25 s on 16 vCPUs (Intel Xeon).", "r²SCAN+rVV10 single point with electric field gradients on a coarser k-mesh as a check (12 atoms, 240 k-points): 66 s on 4 vCPUs (Intel Xeon).", "r²SCAN+rVV10 single point (12 atoms, 240 k-points): 29 s on 16 vCPUs (AMD EPYC).", "Together these used 19 vCPU-minutes."]}}